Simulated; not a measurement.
{"formula": "Ba2CuF6", "space_group": "Cmce", "property": "electric field gradients and quadrupole couplings", "method": {"name": "r²SCAN+U (U = 3 eV on Cu)", "program": "dft", "known_error": "In our tests on 74 crystals, none a known magnet or with a U, 83 quadrupole couplings lay typically 10% from the measured ones, but small ones can be far off, and in four salts with nearly degenerate d orbitals Fe's Mössbauer splittings were mostly 1.6 to 3 times too large."}, "notes": ["The gradients are for atoms at rest. Vzz is the tensor's principal value of largest size. A coupling is the size of eQVzz/h, for the isotope's tabulated quadrupole moment Q (Stone, IAEA, INDC(NDS)-0833, 2021). A site's number counts its element's sites in the structure's order.", "The gradients are those of the magnetic state, whose order, uneven filling of the orbitals or slight distortion can give a site a gradient or an asymmetry that the structure's symmetry forbids. Where it makes a site's atoms differ, the largest is given. An NQR line leaves out the hyperfine field of that order, which would split it.", "The remaining notes are on the crystal's structure and ground state.", "In our tests on five chlorides and bromides, the gap in r²SCAN with a U was up to 1.5 eV too narrow. We have tested no fluoride, whose gap may be several eV too narrow.", "r²SCAN+U can choose the wrong magnetic order, or give one to a crystal that really has none."], "caution": "The crystal's structure or ground state is in some doubt; see the notes after the results.", "values": {"sites": {"Ba": {"Vzz_1e21_V_per_m2": 4.62, "asymmetry": 0.5, "isotope": "137Ba", "quadrupole_coupling_size_MHz": 26.4, "highest_NQR_line_MHz": 13.7}, "Cu": {"Vzz_1e21_V_per_m2": -20.0, "asymmetry": 0.29, "Vzz_axis": "at 90° to its shortest bond (to F)", "isotope": "63Cu", "quadrupole_coupling_size_MHz": 106, "highest_NQR_line_MHz": 53.9}, "F1": {"Vzz_1e21_V_per_m2": 6.79, "asymmetry": 0.15}, "F2": {"Vzz_1e21_V_per_m2": 1.12, "asymmetry": 0.25}, "F3": {"Vzz_1e21_V_per_m2": 7.77, "asymmetry": 0.02}}}, "structure": {"cell": {"a": 15.82, "b": 5.823, "c": 5.914}, "sites": [["Ba", "8d", 0.35, 0, 0], ["Cu", "4a", 0, 0, 0], ["F", "8d", 0.1186, 0, 0], ["F", "8e", 0.25, 0.248, 0.25], ["F", "8f", 0, 0.2132, 0.67]], "relaxed_in": "r²SCAN+U (U = 3 eV on Cu)", "starting_structure": "a calculated one from the Alexandria database"}, "ground_state": {"method": "r²SCAN+U", "program": "dft", "energy_above_hull_meV_per_atom": 0, "magnetic_order": "ferromagnetic", "kind_of_order_is_decided_in_this_method": false}, "notes_on_the_results": {"notes": ["By Löwdin's projections, Cu's d orbitals hold 9.18 electrons, and dxy + dx²−y² − (dxz + dyz)/2 − dz² is −0.73, with z along the axis of Vzz. These counts move charge from anions to cations, so they compare only between sites with like neighbours, and to about 0.03 electron. A positive imbalance makes Vzz more positive, but uneven p orbitals, which aren't counted, often outweigh it.", "The remaining notes are on the crystal's structure and ground state.", "The magnetic order is undecided, since the lowest states are too close to rank with confidence.", "The electrons with a U may settle in several states, and this is the lowest that a search found in this cell."]}, "run_times": {"this_property": ["r²SCAN+U single point with electric field gradients (18 atoms, 288 k-points, spin-polarised): 38 s on 16 vCPUs (AMD EPYC).", "r²SCAN+U single point (18 atoms, 288 k-points, spin-polarised): 63 s on 16 vCPUs (AMD EPYC).", "Together these used 27 vCPU-minutes."]}}